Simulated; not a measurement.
{"step": "IrF6* + AlCl2* → IrF5* + AlCl2F*", "face": "IrAl(110)", "about": "Part of a network of reactions for the thermal atomic layer deposition of IrAl on itself. The slab was cut from the crystal at rev-vdW-DF2's lattice (a = 3.006 Å), and is 6.5 Å thick, with its lowest 50% of atoms held and Al and Ir outermost. In rev-vdW-DF2 it had the lowest surface energy, by only 1 to 3%, of 8 endings of 5 low-index faces that aren't polar, each in its smallest cell, at chemical potentials midway between those of the film's equilibria with its two neighbouring solids. In rev-vdW-DF2's tests of this slab with Cl, CO and an adatom, a finer k-mesh than the energies' moved an energy of adsorption by up to 0.04 eV (2.2%), a wider cell (where the site was the same) by 0.02 eV (1.0%), and more held layers by 0.08 eV (4.1%), where the percentages are of those energies' mean size.", "method": "Plane-wave PAW DFT in our DFT code. rev-vdW-DF2 made the structures and vibrations, from starts that learned potentials proposed, and r²SCAN+rVV10, optB88-vdW and RPBE are single points on those structures. optB88-vdW is close kin to rev-vdW-DF2, so their agreement shows little, and RPBE has no dispersion, so it binds large fragments too weakly. A star marks what is adsorbed. Each fragment is alone in its cell on a clean face, where a film that grows is crowded and rough. Energies are electronic, with no zero-point energy unless they say so. The slab is Al32Ir32, with its lowest 32 atoms held, in a cell of 1.02 nm² by 25 Å, with a dipole correction. Its k-mesh is 2×2 shifted for structures and 3×3 for energies, which are extrapolated from a Gaussian smearing of 0.2 eV. Each energy had a search for lower electronic states. rev-vdW-DF2's also tested for a magnet, and the other methods have spin only where it found one. Reactants and products are each at their lowest found, and apart, from runs that aren't among those timed here. For a metal complex that any cycle doses, a whole silane, H2, O2, O3 and N2O, that is only among the forms in which it lands from the gas.", "search": "The learned potential PET-MAD began 36 scans and 80 guesses with the bonds half made, and refined the lowest.", "known_errors": ["Against 9 binding energies of H, O and small molecules on Ru, Rh and Ir, derived from measurements, the mean absolute error was 0.33 eV (29% of the mean size) in rev-vdW-DF2, 0.49 (43%) in r²SCAN+rVV10, 0.33 (29%) in optB88-vdW and 0.29 (25%) in RPBE. In rev-vdW-DF2, all of them were too strong. RPBE's error is mostly that of NH₃ and two alkanes, which it binds too weakly or not at all. In rev-vdW-DF2, 7 differences between them of over 0.2 eV (0.61 on average) were 25% off, and 100% had the right sign. So rev-vdW-DF2 missed our pass mark (0.2 eV and 25%, with differences under 50% off and 85% right in sign). Trends between faces are barely tested. No measured case had a halogen, a precursor or a large ligand, or was on Mo or a compound.", "In all 26 whole reactions that were checked against tabulated enthalpies (of metal halides, carbonyls and RuO₄), all four methods put the way from the gaseous precursor to the film too far uphill, by a mean 1.6 to 1.9 eV a molecule (47% to 57% of the mean size). Their spread doesn't show this error, and how it's shared among the steps is unknown.", "A random 162 steps were searched again on PET-MAD alone, about three times as hard and from another seed. In rev-vdW-DF2 its top was over 0.1 eV lower (about 14% of a typical barrier) in 24, and that much higher in 11. Only 10 of the lower ones were converged saddles that lead to the products, and those were at most 0.5 eV lower.", "As a test of the program alone, VASP made r²SCAN+rVV10 single points on the same structures for 1099 steps of smaller fragments without spin. Its barriers differed from our DFT code's by a mean 0.004 eV (0.6% of their mean size), and by at most 0.03."], "outcome": "Its barrier is unknown, which doesn't show that the step is slow. The search with the potential found no path from these reactants to these products.", "reaction_energy_eV": {"rev-vdW-DF2": -2.84, "r²SCAN+rVV10": -2.8, "optB88-vdW": -2.76, "RPBE": -2.91, "range": "0.15 eV, 5% of their mean size (0.08 eV without RPBE)", "signs": "agree"}, "notes": ["IrF6* is taken as it lands from the gas, with no full bond from its Ir to the slab. A form with one may be much lower, and may be the one in which it lands on another face."], "doubts": ["Some of these results are doubtful; see the notes after them."], "notes_on_the_results": {"doubts": ["IrF6* moves an atom of the slab by 1.48 Å, so it doesn't simply lie on the face as that was cut."]}, "run_times": ["a search for a fragment's poses with the learned potential PET-MAD (119 atoms): 1,609 s on 16 vCPUs (AMD EPYC).", "a search for a step's saddles with the learned potential PET-MAD (122 atoms): 1,568 s on 16 vCPUs (AMD EPYC)."]}